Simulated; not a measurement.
{"formula": "Cs4AgAuP2", "space_group": "C2/m", "property": "spin–orbit splittings at the band edges", "method": {"name": "r²SCAN with spin–orbit coupling", "program": "dft", "known_error": "In our tests on 11 semiconductors with no atom heavier than tellurium, r²SCAN's split-off energies were typically 5% under the measured ones (in Carrier and Wei, arXiv:cond-mat/0403409), while its gaps are usually too narrow, and its spin splittings have had only one test against measurement (Sakano et al., arXiv:1205.3005)."}, "notes": ["The bands, and so the gap, were made self-consistent with spin–orbit coupling, with no atom moved.", "The crystal has an inversion, which with time reversal keeps every level twofold, so no band's spins are split.", "Coordinates of k are in the reciprocal axes of the conventional cell."], "caution": "The crystal's structure or ground state is in some doubt; see the notes after the results.", "structure": {"cell": {"a": 7.816, "b": 10.862, "c": 6.333, "beta": 90.23}, "sites": [["Cs", "8j", 0.146, 0.3287, 0.7488], ["Ag", "2a", 0, 0, 0], ["Au", "2c", 0, 0, 0.5], ["P", "4i", 0.2346, 0, 0.747]], "relaxed_in": "r²SCAN+rVV10", "starting_structure": "a calculated one from the Open Quantum Materials Database"}, "values": {"r²SCAN_gap_without_the_coupling_eV": 1.01, "r²SCAN_gap_with_the_coupling_eV": 0.98, "valence_top_at": "Γ", "conduction_bottom_at": "zone-boundary point k = (0.5, 0.5, 0)", "valence_spin_splitting_meV": 0, "valence_spin_splitting_coefficient_α_eV_Å": 0, "conduction_spin_splitting_meV": 0, "conduction_spin_splitting_coefficient_α_eV_Å": 0}, "ground_state": {"method": "r²SCAN+rVV10", "program": "dft", "energy_above_hull_meV_per_atom": 0, "magnetic_order": "none"}, "notes_on_the_results": {"notes": ["Without the coupling, neither edge is a threefold level that lies clear of the other bands, so no split-off energy is given.", "The remaining notes are on the crystal's structure and ground state.", "At its size, the gap in r²SCAN+rVV10 is typically 20 to 40% too narrow, by our tests, and can be under half the real one."]}, "run_times": {"this_property": ["r²SCAN single point, 2 runs (8 atoms): 11 s (36 k-points) and 24 s (144 k-points) on 4 vCPUs (Intel Xeon).", "r²SCAN single point with band energies, 2 runs (8 atoms, 36 k-points): 21 s (bands at 27 k-points) and 38 s (bands at 76 k-points) on 4 vCPUs (Intel Xeon).", "r²SCAN+SOC single point with band energies (8 atoms, 36 k-points, with a search for the band edges over many further k-points): 14 s on 16 vCPUs (Intel Xeon).", "Together these used 10 vCPU-minutes."]}}